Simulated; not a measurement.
{"formula": "InSiP3", "space_group": "Pnma", "property": "point defect", "of": {"defect": "S on P's site", "site": ["P", "4c", 0.1296, 0.25, 0.1011]}, "method": {"name": "HSE06 supercell at one k-point, with the atoms held where r²SCAN left them after a search in PBEsol, and corrected for its size", "program": "VASP 6.6.1, with our DFT code for the band gap and the permittivities, and pydefect 0.10.1 for the correction"}, "notes": ["Charges from +1 to −1 were calculated, in a supercell of 80 atoms whose images lie 12.2 Å apart. There, at one mean-value k-point, away from Γ, VASP relaxed twelve defect structures with PBEsol, and then, with r²SCAN, the best at each charge that the defect held. A relaxation stops, often at its first step in the second functional, once it is predicted to gain under 4 meV more in the first or 8 meV in the second, and that gain is counted. One that runs out of steps may have up to 50 meV left. The size correction (after Kumagai and Oba) uses a static permittivity of 19 to 27 by axis. Of two sites it is on the one that is lowest at a charge of +1, by 0.24 eV in PBEsol. Its other charges were started only there, and on another site its levels may differ.", "Only the nearest neighbours are listed, so longer bonds may be left out.", "A shallow level's depth isn't the hybrid's own, since the model takes its mass and permittivity from the study in r²SCAN."], "caution": "Some of these results are doubtful; see the notes after them.", "values": {"host_band_gap_eV": 0.51, "stable_charges": [1, 0], "transition_levels": [{"charges": "+1/0", "above_valence_band_eV": 0.49, "below_conduction_band_eV": 0.01, "kind": "shallow donor"}]}, "structure": {"cell": {"a": 6.124, "b": 10.182, "c": 6.58}, "sites": [["In", "4a", 0, 0, 0], ["Si", "4c", 0.0005, 0.25, 0.4199], ["P", "4c", 0.1296, 0.25, 0.1011], ["P", "8d", 0.0968, 0.0665, 0.5927]], "relaxed_in": "r²SCAN", "starting_structure": "a calculated one from the Alexandria database"}, "ground_state": {"method": "r²SCAN", "program": "our DFT code", "energy_above_hull_meV_per_atom": 19, "magnetic_order": "none"}, "notes_on_the_results": {"notes": ["VASP then ran HSE06 on three of the defect's structures and on the perfect cell, with the atoms held. Those are the states that were stable in r²SCAN or might become so, and the hybrid hasn't tested any other charge. The valence-band top is the perfect cell's highest level, moved by r²SCAN's step from its k-point to the true top, and the gap of 0.5 eV is HSE06's by our DFT code.", "As the Fermi level rises through the gap, the defect's charge goes from +1 to 0. (+1/0) is shallow: no deeper state of its electron was found, and a hydrogen-like model with a calculated band mass of 0.41 free-electron masses binds it by roughly 0.01 eV. No negative state was found to be stable in the gap (though the crossing (+1/−1) lies only 0.13 eV inside the conduction band).", "Counting from the valence-band top, the study from r²SCAN's energies, in the same gap, has (+1/0) shallow, about 0.01 eV from the conduction-band bottom by a hydrogen-like model.", "At a charge of +1, it has 2 Si at 2.22 to 2.26 Å, where P had 2 Si at 2.24 to 2.28 Å.", "In HSE06 some of the charge is in a band at a charge of 0, so that state is left out.", "At a charge of −1 the extra electrons spread widely from each of the search's usual starting structures that settled in PBEsol, whose conduction band lies too low. So four distorted starting structures were relaxed again at a k-point where that band lies 0.32 eV higher. The lowest structure that kept those electrons localised was relaxed in r²SCAN at the usual k-point, and kept them there too.", "These further numbers aren't settled. A state at a charge of 0 isn't counted, since some of the charge is in a band. If it is counted, then by HSE06's own states, at +1, 0 and −1, (+1/0) lies 0.15 eV inside the conduction band. The energy of so spread an electron depends on the cell. At its one k-point, the perfect crystal's lowest empty level lies 0.33 eV above the conduction-band bottom, and the electron gains up to 0.08 eV by exchange with itself.", "The remaining notes are on the crystal's structure and ground state.", "In r²SCAN, a gap as narrow as this crystal's is often half the real one, or less."], "on_the_method": {"known_error": "Twenty donors' levels were 0.13 eV from measured ones on average, but the eight deeper than 0.1 eV were 0.3 off and the worst 1.2."}}, "run_times": {"this_property": ["Our DFT code, r²SCAN single point (20 atoms, 24 k-points): 14 s on 4 vCPUs (Intel Xeon).", "Our DFT code, HSE06 single point with band energies, 3 runs (20 atoms, 54 k-points): from 1.9 min (bands at 2 k-points) to 6.5 min (bands at 14 k-points) on 32 vCPUs (Intel Xeon), summing to 13 min.", "Our DFT code, r²SCAN single point with band energies (20 atoms, 75 k-points, bands at 4 k-points): 19 s on 4 vCPUs (Intel Xeon).", "Our DFT code, r²SCAN DFPT Γ-point phonons, permittivity and Born charges with their ground state (20 atoms, 90 k-points, 360-point k-mesh for the density and further k-points of its own for the field's response): 3.6 min on 16 vCPUs (Intel Xeon).", "pydefect, finite-size charge corrections, 14 runs: 1 to 3 s each on 4 vCPUs, summing to 28 s.", "Its runs, timed or not, include those on the perfect crystal, and the semilocal search for the defect's structures."]}}